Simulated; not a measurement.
{"formula": "HoP5", "space_group": "P2_1/m", "property": "orbital make-up of the electronic states", "method": {"name": "r²SCAN, with Löwdin's projections of the states", "program": "our DFT code", "known_error": "In our tests on 61 crystals, our DFT code and VASP agreed within 0.05 eV on a centre and 1 point on a share nine times in ten, but another choice of orbitals often changes a share by 10 to 60% of itself, and typically moves a centre by 0.1 eV, or by 0.3 for an early metal's d and 0.7 for a metal's p."}, "notes": ["Our DFT code projects the states on free atoms' orbitals, made orthogonal by Löwdin's method, and our own script averages over energy, so counts and shares are approximate.", "A shell's centre is the mean energy of the middle 80% of its filled states, over all its element's atoms, and its marks are the means around their 10% and 90% points. Its count includes its share of the bonds, so a formally empty shell has one too.", "Energies are from the valence-band top, and states are counted down to −17 eV. A shell may have gaps between its marks, so its centre is a mean and needn't be a level. Weight in a distant band can pull a mark far out, and the centre too.", "The shares of the highest filled and the lowest empty state are means over any states that are degenerate with them. Those within 0.3 eV can differ, since a flatter band nearby can outweigh that state.", "The rest of the states lies in shells that aren't named, such as most elements' outer s, or in no orbital, as between the atoms. Most metals' empty p shells aren't projected on, so their neighbours' counts and shares take in part of that weight.", "The d shell of Ho is wide enough to take in part of the neighbours' states, so its weight in the filled states can be too high.", "The remaining notes are on the crystal's structure and ground state.", "Ho is calculated as trivalent, with its 4f electrons held in the core, so their moment and levels are left out. Its PAW file is pslibrary's, regenerated with an added f projector that was set by agreement with VASP."], "caution": "The crystal's structure or ground state is in some doubt; see the notes after the results.", "structure": {"cell": {"a": 4.945, "b": 9.382, "c": 5.342, "beta": 102.37}, "sites": [["Ho", "2e", 0.0028, 0.25, 0.3474], ["P", "2e", 0.278, 0.25, 0.893], ["P", "4f", 0.2866, 0.5289, 0.4037], ["P", "4f", 0.3842, 0.5924, 0.0445]], "relaxed_in": "r²SCAN", "starting_structure": "a calculated one from the Materials Project"}, "values": {"filled_shells": {"Ho 5d": {"electrons_per_atom": 1.9, "centre_eV": -2.88, "lower_mark_eV": -9.4, "upper_mark_eV": -0.7}, "P 3p": {"electrons_per_atom": 3.5, "centre_eV": -3.84, "lower_mark_eV": -9.7, "upper_mark_eV": -1.1}}, "shares_within_0.3_eV_of_the_valence_band_top_percent": {"P 3p": 83, "Ho 5d": 12, "the rest": 5}, "shares_within_0.3_eV_of_the_conduction_band_bottom_percent": {"P 3p": 55, "Ho 5d": 19, "the rest": 25}, "shares_of_the_highest_filled_state_percent": {"P 3p": 82, "Ho 5d": 15, "the rest": 3}, "shares_of_the_lowest_empty_state_percent": {"P 3p": 55, "Ho 5d": 17, "the rest": 28}}, "ground_state": {"method": "r²SCAN", "program": "our DFT code", "energy_above_hull_meV_per_atom": 0, "magnetic_order_without_4f_moments": "none"}, "notes_on_the_results": {"notes": ["The remaining notes are on the crystal's structure and ground state.", "In r²SCAN, a gap as narrow as this crystal's is often half the real one, or less."]}, "run_times": {"this_property": ["Our DFT code, r²SCAN single point with density of states (12 atoms, 108 k-points, 792-point k-mesh for the density of states): 24 s on 16 vCPUs (AMD EPYC)."]}}